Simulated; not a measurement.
{"formula": "TlPO4", "space_group": "Cmcm", "property": "refractive index and optical absorption", "method": {"name": "r²SCAN by independent particles, moved to HSE06's gap, without excitons, local fields, phonons or spin–orbit coupling", "program": "dft", "known_error": "In our tests on 54 crystals with direct gaps over 1.2 eV, it missed the refractive index measured below the gap by 3% on average, while Abbe numbers were about a quarter too high, and absorption near the edge was often only half the measured."}, "notes": ["If p, d or f levels of Tl form a band edge, spin–orbit coupling mixes them, which can brighten a weak or forbidden transition, though not one that parity forbids, and can shrink the spread between polarisations.", "The onsets share the error of HSE06's gap. In our tests on 150 semiconductors to which it gave 1 to 4 eV, HSE06 missed the measured gap by 0.3 eV on average, and was up to about 1 eV too narrow in ionic ones.", "The remaining notes are on the crystal's structure and ground state.", "The gap in r²SCAN is typically 20 to 30% too narrow, by our tests."], "caution": "Some of these results are doubtful; see the notes after them.", "structure": {"cell": {"a": 5.441, "b": 8.097, "c": 7.151}, "sites": [["Tl", "4a", 0, 0, 0], ["P", "4c", 0, 0.3546, 0.25], ["O", "8f", 0, 0.2577, 0.0673], ["O", "8g", 0.2335, 0.467, 0.25]], "relaxed_in": "r²SCAN", "starting_structure": "a measured one from the Crystallography Open Database"}, "values": {"refractive_index_at_long_wavelengths": 1.85, "electronic_permittivity": 3.41, "refractive_index_at_589_nm": 1.89, "refractive_index_at_589_nm_by_polarisation": {"along a": 1.84, "along b": 1.92, "along c": 1.9}, "birefringence_at_long_wavelengths": 0.08, "birefringence_at_589_nm": 0.087, "abbe_number": null, "onset_of_direct_absorption_at_1_per_μm_eV": 4.26, "onset_above_band_gap_eV": 1.72, "onset_of_direct_absorption_at_10_per_μm_eV": 4.76, "direct_absorption_at_589_nm_per_μm": 0, "efficiency_of_an_ideal_solar_cell_0.5_μm_thick_by_direct_absorption_percent": 0.3}, "ground_state": {"method": "r²SCAN", "program": "dft", "energy_above_hull_meV_per_atom": 0, "magnetic_order": "none"}, "notes_on_the_results": {"notes": ["Every transition is moved up by 1.19 eV, which makes the least direct gap 2.92 eV, as in HSE06. The band gap in HSE06 is 2.54 eV, and without phonons nothing is absorbed between the two.", "The transition across r²SCAN's least direct gap, at Γ, is weak: its Kane energy 2|p|²/m is 0.02 eV, as a mean over polarisations (0.05 along a, 0.00 along b and 0.00 along c). The first transition at that point whose mean Kane energy is 1 eV or more lies 1.48 eV higher.", "Direct absorption that is under 1 per μm, but can still matter in a thick piece, begins at the least direct gap of 2.92 eV.", "Some polarisation reaches 1 per μm at 4.24 eV, and at 4.37 eV all of them do, a spread of 0.12 eV. By axis, it is first reached at 4.24 eV along a, 4.37 eV along b and 4.27 eV along c.", "Up to 10 eV, the mean ε₂, smoothed, has a peak of 3.3 at 5.4 eV.", "The mean index rises by 0.0318 from 656 to 486 nm, for an Abbe number of 27.9, which doesn't count, since with phonons the crystal would absorb some of that light across its indirect gap.", "Sunlight (AM1.5G) offers 5.7 mA/cm² above the band gap of 2.54 eV, of which a film 500 nm thick on a mirror, with no reflection at its front, absorbs 0.1 by direct transitions. With only the radiative loss of a perfect absorber with that gap, a film's efficiency would be 0.3%. With so indirect a gap a real film also absorbs with a phonon's help, as silicon does, and could be far more efficient."]}, "run_times": {"this_property": ["HSE06 single point with band energies (12 atoms, 108 k-points, bands at 4 k-points): 10 s on 16 vCPUs (AMD EPYC 9R45).", "r²SCAN single point with independent-particle optics, 2 runs (12 atoms, 100 k-points): 10 s (1 k-point for the optics, 18 empty bands) and 2.4 min (35 empty bands) on 4 vCPUs (AMD EPYC).", "Together these used 13 vCPU-minutes."]}}